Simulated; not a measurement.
{"formula": "BaAl5", "space_group": "P6/mmm", "property": "plasma frequency and Fermi velocity", "method": {"name": "r²SCAN", "program": "The DFT code and BoltzTraP2 26.3.1", "known_error": "In our tests on 28 metals, its plasma frequencies missed the measured ones by 13% in the median and were mostly too high, most of all in the magnets Fe and FeSn, at 1.7 and 2.6 times the measured."}, "notes": ["BoltzTraP2 interpolated the bands from 832 irreducible k-points. The sums over the Fermi surface are at 300 K, without spin–orbit coupling. The plasma frequency is Drude's, unscreened. All electrons are taken to have one mean free path λ, which isn't calculated. Correlations that make electrons heavier are left out."], "structure": {"cell": {"a": 5.914, "c": 4.313}, "sites": [["Ba", "1a", 0, 0, 0], ["Al", "2c", "1/3", "2/3", 0], ["Al", "3g", 0.5, 0, 0.5]], "relaxed_in": "r²SCAN", "starting_structure": "a calculated one from the Open Quantum Materials Database"}, "values": {"plasma_frequency_eV": 5.79, "rms_fermi_velocity_1e5_m_per_s": 8.02, "resistivity_times_mean_free_path_1e-16_ohm_m2": 13.1, "lowest_plasma_frequency_eV": 5.23, "highest_plasma_frequency_eV": 6.77, "resistivity_times_mean_free_path_along_best_axis_1e-16_ohm_m2": 10.6, "resistivity_times_mean_free_path_along_worst_axis_1e-16_ohm_m2": 14.9}, "ground_state": {"method": "r²SCAN", "program": "dft", "energy_above_hull_meV_per_atom": 76, "magnetic_order": "none"}, "notes_on_the_results": {"notes": ["The plasma frequency is 5.23 eV in the ab plane and 6.77 along c, with a root mean square of 5.79. On their own k-mesh, these sums have 0.43 states per eV and atom at the Fermi level.", "The resistivity times λ is 14.9 × 10⁻¹⁶ Ω m² in the ab plane and 10.6 along c, with a harmonic mean of 13.1."]}, "run_times": {"this_property": ["r²SCAN single point with band energies, 2 runs (6 atoms, 441 k-points): 5 s (bands at 60 k-points) and 9 s (bands at 128 k-points) on 4 vCPUs.", "r²SCAN single point with band energies, 5 runs (6 atoms, 441 k-points): from 5 s (bands at 320 k-points) to 10 s (bands at 832 k-points) on 16 vCPUs (AMD EPYC), summing to 33 s.", "BoltzTraP2, band interpolation and Boltzmann transport, 4 runs (6 atoms, 3 bands): from 7 s (330 irreducible k-points) to 11 s (832 irreducible k-points) on 4 vCPUs (AMD EPYC), summing to 34 s.", "Together these used 12 vCPU-minutes."]}}